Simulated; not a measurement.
{"formula": "Mn3B4", "space_group": "Immm", "property": "dilute substitutional solute", "of": {"solute": "Si"}, "method": {"name": "r²SCAN supercell, relaxed in a fixed cell and corrected for its strain", "program": "dft", "known_error": "In pure non-magnetic metals, plain r²SCAN missed 22 measured heats of solution by 0.13 eV on average and up to 0.5, 32 changes of volume by 0.6 Å³ and up to 3.8, with transition metals' the worst, and 18 bindings with a vacancy by 0.07 eV and up to 0.2, and all three heats at saturation were 0.3 to 0.7 eV too high; no compound was checked; no magnet was checked in this functional."}, "notes": ["One atom of Si took the place of one of Mn or B in a ferromagnetic supercell of 91 atoms that repeats every 9.9 Å, and the atoms were relaxed in the fixed cell. Each of four unlike sites was calculated.", "An element's sites are numbered in the order in which the structure lists them.", "The remaining notes are on the crystal's structure and ground state.", "r²SCAN can give a metal moments that are too large, or that the real one lacks, and can choose the wrong order."], "structure": {"cell": {"a": 2.943, "b": 3.004, "c": 12.876}, "sites": [["Mn", "2a", 0, 0, 0], ["Mn", "4j", 0.5, 0, 0.1874], ["B", "4i", 0, 0, 0.4334], ["B", "4j", 0.5, 0, 0.3585]], "relaxed_in": "r²SCAN", "starting_structure": "a calculated one from the Materials Project"}, "values": {"replaces": "Mn", "site": ["Mn", "4j", 0.5, 0, 0.1874], "heat_of_solution_from_its_element_eV": 1.75, "chemical_potential_of_the_replaced_atom_for_that_heat_from_its_element_eV": -0.86, "heat_of_solution_at_saturation_eV": 1.75, "change_of_volume_Å3_per_solute_atom": -0.7}, "ground_state": {"method": "r²SCAN", "program": "dft", "energy_above_hull_meV_per_atom": 20, "magnetic_order": "ferromagnetic"}, "notes_on_the_results": {"notes": ["Its heat of solution on Mn2 is 1.75 eV, counted from Si (space group Fd-3m). That is for the growth of the host that favours the solute most, with a chemical potential, counted from the element at 0 K, of −0.86 eV for Mn, in equilibrium with solid MnB₄ from the Materials Project and solid MnB from the Materials Project. The heat would be 1.82 eV on B2, 2.61 eV on Mn1 and 2.73 eV on B1, in the growth that favours each. None of the compounds of Si that were calculated would form first in that growth, so the heat at saturation is the same. The higher the heat at saturation, the less dissolves.", "With the Si on Mn2, relaxing moves the nearest atoms: 7 B by 0.01 Å outwards on average. The Si ends 0.14 Å off the site, and as nearest neighbours has 7 B at 2.14 to 2.24 Å and 4 Mn at 2.55 Å. By the cell's stress and the host's bulk modulus, each atom of Si would shrink the crystal by 0.7 Å³, or 9% of a mean atom's volume. The Si has next to no moment. It changes the crystal's net moment by −3.10 μB.", "On B2 the Si would change the volume by +8.9 Å³, and has 2 B at 1.95 Å and 5 Mn at 2.23 to 2.26 Å. On Mn1 it would change the volume by +0.9 Å³, and has 12 B at 2.26 to 2.35 Å. On B1 it would change the volume by +9.6 Å³, and has 3 B at 1.90 to 1.94 Å and 2 Mn at 2.24 Å.", "No site between the atoms was calculated. Each cell was relaxed again after the Si had been pushed 0.3 Å off its place, so that no symmetry could hold it. That gained no more than 0.02 eV. A lower form may still have been missed. Zero-point motion and the entropy of vibrations are left out."]}, "run_times": {"this_property": ["Choice of a supercell: 2 s on 16 vCPUs (AMD EPYC).", "r²SCAN single point (7 atoms, 2,496 k-points, spin-polarised): 42 s on 16 vCPUs (AMD EPYC).", "r²SCAN single point, 6 runs (spin-polarised): from 35 s (7 atoms, 2,496 k-points) to 6.6 min (91 atoms, 192 k-points) on 16 vCPUs (AMD EPYC), summing to 23 min.", "r²SCAN relaxation in a fixed cell, 12 runs (91 atoms, 3×3×3 k-mesh, spin-polarised): from 57 s (4 steps) to 3.2 min (5 steps) on 16 vCPUs (AMD EPYC), summing to 26 min.", "Together these used 13 vCPU-hours.", "Its runs, timed or not, include those on the perfect crystal, but not any shared ones behind its elements' energies and its competing phases."]}}